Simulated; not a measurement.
{"step": "Hf(NH)F3* → Hf(NH)F2* + F*", "face": "HfN(100)", "about": "Part of a network of reactions for the thermal atomic layer deposition of HfN on itself. The slab was cut from the crystal at rev-vdW-DF2's lattice (a = 4.529 Å), and is 6.9 Å thick, with its lowest 50% of atoms held and Hf and N outermost. In rev-vdW-DF2 it had the lowest surface energy of 6 endings with the film's own formula, of 6 low-index faces that aren't polar, each in its smallest cell. In rev-vdW-DF2's tests of this slab with Cl, CO and an adatom, a finer k-mesh than the energies' moved an energy of adsorption by up to 0.02 eV (1.1%), a wider cell (where the site was the same) by 0.01 eV (0.6%), and more held layers by 0.07 eV (3.0%), where the percentages are of those energies' mean size. Its low work function can bring the program's warning of density in the vacuum, but 7.5 Å more vacuum moved the energies of NH₃, NH₂ and Br by at most 0.001 eV (0.1% of their binding). Vibrations are taken on a rigid slab, so by the reduced mass the stretch of a bond to one of its N, other than H's, can be a quarter or more too low.", "method": "Plane-wave PAW DFT in our DFT code. rev-vdW-DF2 made the structures and vibrations, from starts that learned potentials proposed, and r²SCAN+rVV10, optB88-vdW and RPBE are single points on those structures. optB88-vdW is close kin to rev-vdW-DF2, so their agreement shows little, and RPBE has no dispersion, so it binds large fragments too weakly. A star marks what is adsorbed. Each fragment is alone in its cell on a clean face, where a film that grows is crowded and rough. Energies are electronic, with no zero-point energy unless they say so. The slab is Hf40N40, with its lowest 40 atoms held, in a cell of 1.03 nm² by 25 Å, with a dipole correction. Its k-mesh is 2×2 shifted for structures and 3×3 for energies, which are extrapolated from a Gaussian smearing of 0.2 eV. Each energy had a search for lower electronic states. rev-vdW-DF2's also tested for a magnet, and the other methods have spin only where it found one. Wavenumbers are with the slab held still, so by the reduced mass the stretch of a bond to one of its atoms is too low, by up to about half where that atom is much the lighter. Reactants and products are each at their lowest found, and apart, from runs that aren't among those timed here. Atoms count as bonded within 1.22 times the sum of their covalent radii plus 0.1 Å, and hollows of different stacking aren't told apart.", "search": "The learned potential PET-MAD began 18 scans and 40 guesses with the bonds half made, and refined the lowest, which it also tried at 24 other places. Another learned potential climbed from 32 copies of the lowest tops. DFT tried 3 of the lowest paths, and a lower one may exist. Moves between sites and conformers are taken to be faster than the step. One calculator jumped between all these structures, which is the likely cause of any warning on its trajectory's energy.", "known_errors": ["Against 15 barriers of small molecules on Ru, Rh, Ir and NiAl, derived from measurements (three are those of functionals that match molecular beams, one of them RPBE), the mean absolute error was 0.41 eV (46% of the mean size) in rev-vdW-DF2, 0.50 (55%) in r²SCAN+rVV10, 0.35 (39%) in optB88-vdW and 0.16 (18%) in RPBE. On average rev-vdW-DF2 put the 7 from the gas 0.56 eV (77%) too low, the 5 splittings on the surface 0.29 eV (31%) too low and the 3 recombinations 0.28 eV (22%) too high. In rev-vdW-DF2, 29 differences between them of over 0.2 eV (0.87 on average) were 58% off, and 86% had the right sign. So rev-vdW-DF2 missed our pass mark (0.2 eV and 25%, with differences under 50% off and 85% right in sign). RPBE met it. Trends between faces are barely tested. No measured case had a halogen, a precursor or a large ligand, or was on Mo or a silicide.", "In all 26 whole reactions that were checked against tabulated enthalpies (of metal halides, carbonyls and RuO₄), all four methods put the way from the gaseous precursor to the film too far uphill, by a mean 1.6 to 1.9 eV a molecule (47% to 57% of the mean size). Their spread doesn't show this error, and how it's shared among the steps is unknown.", "A random 162 steps were searched again on PET-MAD alone, about three times as hard and from another seed. In rev-vdW-DF2 its top was over 0.1 eV lower (about 14% of a typical barrier) in 24, and that much higher in 11. Only 10 of the lower ones were converged saddles that lead to the products, and those were at most 0.5 eV lower.", "As a test of the program alone, VASP made r²SCAN+rVV10 single points on the same structures for 1099 steps of smaller fragments without spin. Its barriers differed from our DFT code's by a mean 0.004 eV (0.6% of their mean size), and by at most 0.03."], "outcome": "The top is a saddle that was converged on DFT's forces, with a negative curvature along its mode. DFT relaxations from its two sides gave the structures before and after it. Those could stop at 0.05 eV/Å, so either may be a shelf and no true minimum.", "top_above_the_reactants_eV": {"rev-vdW-DF2": 1.38, "r²SCAN+rVV10": 1.48, "optB88-vdW": 1.34, "RPBE": 1.11, "range": "0.37 eV, 28% of their mean size (0.14 eV without RPBE)"}, "reaction_energy_eV": {"rev-vdW-DF2": 0.7, "r²SCAN+rVV10": 0.77, "optB88-vdW": 0.67, "RPBE": 0.28, "range": "0.49 eV, 81% of their mean size (0.10 eV without RPBE)", "signs": "agree"}, "rates": {"about": "By transition-state theory, at kT/h over the highest in free energy of the top and the two sides, with no tunnelling, diffusion or count of equivalent paths. Where two fragments meet, a constant is per site, and is to be multiplied by both coverages. The adsorbate's atoms vibrate harmonically on a rigid slab, with imaginary modes and those under 50 cm⁻¹ raised to that, which understates the entropy of what is loosely bound.", "°C": [200, 300, 400], "forward": {"rev-vdW-DF2_zero_point_change_to_the_top_eV": -0.02, "rev-vdW-DF2_prefactor_over_the_top_at_300_°C_per_s": "3.5e+13", "log10_rate_constant_per_s": {"rev-vdW-DF2": [-0.9, 1.6, 3.4], "r²SCAN+rVV10": [-2.0, 0.7, 2.7], "optB88-vdW": [-0.6, 1.9, 3.7], "RPBE": [1.9, 4.0, 5.4], "range": [3.9, 3.3, 2.7], "range_without_RPBE": [1.4, 1.2, 1.0]}}, "backward": {"rev-vdW-DF2_zero_point_change_to_the_top_eV": -0.01, "rev-vdW-DF2_prefactor_over_the_top_at_300_°C_per_s": "2.0e+12", "log10_rate_constant_per_s": {"rev-vdW-DF2": [5.2, 6.5, 7.3], "r²SCAN+rVV10": [4.8, 6.1, 7.1], "optB88-vdW": [5.2, 6.4, 7.3], "RPBE": [3.5, 5.1, 6.2], "range": [1.7, 1.4, 1.1], "range_without_RPBE": [0.4, 0.4, 0.2]}}}, "in_rev-vdW-DF2": {"apart": {"Hf(NH)F3*": "Hf to 4 Hf and 1 N; F to 1 Hf (×3); N to 1 Hf", "Hf(NH)F2*": "Hf to 4 Hf and 1 N; F to 1 Hf; N to 1 Hf", "F*": "F to 1 Hf"}, "along_the_path": {"before": {"eV_against_the_top_on_the_structures_mesh": -1.03, "parting_Hf1–F4_Å": 2.2, "bonded": "Hf to 4 Hf and 1 N; F to 1 Hf (×2); N to 1 Hf"}, "top": {"eV_against_the_top_on_the_structures_mesh": 0.0, "parting_Hf1–F4_Å": 3.58, "bonded": "Hf to 4 Hf and 1 N; F to 1 Hf; F to 2 Hf; N to 1 Hf"}, "after": {"eV_against_the_top_on_the_structures_mesh": -0.58, "parting_Hf1–F4_Å": 5.04, "bonded": "Hf to 4 Hf and 1 N; F to 1 Hf (×2); N to 1 Hf"}}, "at_the_top": {"bonds_to_the_slab_Å": {"Hf1–N(s)": [2.27], "Hf1–Hf(s)": [3.16, 3.29, 3.3, 3.33], "F3–Hf(s)": [2.17], "F4–Hf(s)": [2.18, 2.41], "N5–Hf(s)": [2.11]}, "own_bonds_Å": {"Hf1–F2": 1.93, "Hf1–F3": 2.09, "Hf1–N5": 1.98, "N5–H6": 1.02}, "bader_charge_e": -1.36, "bader_charges_e": {"Hf1": 2.0, "F2": -0.72, "F3": -0.77, "F4": -0.79, "N5": -1.45, "H6": 0.36}, "work_function_eV": {"clean": 2.87, "with_it": 4.01}, "d_band_centre_of_the_bonded_atoms_when_clean_eV": 1.44, "largest_move_of_a_slab_atom_Å": 0.25, "wavenumbers_cm-1": "79i 60 66 91 100 135 143 207 237 326 352 404 425 487 598 626 658 3440", "structure_Å": "Hf1 0.00 0.00 2.31; F2 -0.81 -0.31 4.03; F3 1.76 -1.11 2.10; F4 -0.60 -3.47 1.72; N5 0.79 1.81 2.19; H6 0.97 2.45 2.96; Hf(s) 0.96 2.04 0.10; Hf(s) 2.02 -1.10 -0.05; Hf(s) -2.13 0.92 -0.03; Hf(s) -1.10 -2.17 0.04; N(s) 0.00 -0.07 0.04; Hf(s) -0.08 -5.04 -0.03"}}, "run_times": ["a search for a fragment's poses with the learned potential PET-MAD (86 atoms): 404 s on 16 vCPUs (AMD EPYC).", "a search for a step's saddles with the learned potential PET-MAD (86 atoms): 647 s on 16 vCPUs (Intel Xeon).", "rev-vdW-DF2 search for a saddle and its ends in our DFT code, with the learned potential PET-MAD choosing the steps (86 atoms): 1,247 s on 16 vCPUs (AMD EPYC).", "rev-vdW-DF2 relaxation of a slab in our DFT code (80 atoms): 41 s on 16 vCPUs (AMD EPYC).", "rev-vdW-DF2 single point on a slab in our DFT code, with a search for lower electronic states, 3 runs (80 to 86 atoms): 50 to 992 s each on 16 vCPUs (AMD EPYC, Intel Xeon).", "r²SCAN+rVV10 single point on a slab in our DFT code, with a search for lower electronic states, 2 runs (80 to 86 atoms): 185 to 583 s each on 16 vCPUs (AMD EPYC, Intel Xeon).", "optB88-vdW single point on a slab in our DFT code, with a search for lower electronic states, 2 runs (80 to 86 atoms): 68 to 73 s each on 16 vCPUs (AMD EPYC).", "RPBE single point on a slab in our DFT code, with a search for lower electronic states, 2 runs (80 to 86 atoms): 60 to 149 s each on 16 vCPUs (AMD EPYC, Intel Xeon).", "searches for saddles and their ends with a learned potential, and not DFT (86 atoms): 33 s on one shared H100.", "rev-vdW-DF2 force constants of an adsorbate by finite differences in our DFT code (86 atoms): 625 s on 16 vCPUs (AMD EPYC)."]}